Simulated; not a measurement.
{"formula": "MgZn7Se8", "space_group": "F-43m", "property": "a dopant's or impurity's charge states, levels and formation energy", "of": {"defect": "As on Se's site", "site": ["Se", "16e", 0.6251, 0.6251, 0.6251]}, "series": ["Guests on Se's site in MgZn7Se8 (F-43m)", "As on Se's site in different crystals"], "results": {"r²SCAN": {"method": {"name": "r²SCAN supercell at one k-point, searched from several starting structures in PBEsol, corrected for its size, and set against HSE06's band edges, with the energies of the states that are stable or nearly so from a larger supercell of 128 atoms", "program": "VASP 6.6.1 for the supercells and the alignment of the band edges, and our DFT code for the host's permittivities, gap in HSE06 and competing phases, with our own scripts for the search, the relaxations and the size correction", "known_error": "As it's run here, 23 levels of single acceptors were 0.20 eV from measured ones on average, or 48% of their mean depth, and mostly too deep. It gave no value for 1 more, which may be the harder ones. The tests of the method as it's run here weren't blind: the calculation, and our rules for which values count, were refined after results on those cases had been seen, though nothing was fitted to them. With earlier builds and no larger supercell, a blind test missed our pass mark on 15 acceptors, whose depths were 0.20 eV from measured ones on average (75% of the mean depth), and mostly too large. Formation energies were checked only for 8 interstitial 3d metals in Si, and were 0.43 eV (16%) from measured ones on average, and mostly too low.", "formation_energies": "They are VASP's, all raised by 0.02 eV, which is our DFT code's difference from it on single points at a charge of −1, each with its own elements. That is because VASP's PAW files here are lighter."}, "values": {"host_band_gap_in_HSE06_eV": 2.5, "stable_charges": [1, 0, -1], "transition_levels": [{"charges": "+1/0", "above_valence_band_eV": 0.13, "below_conduction_band_eV": 2.37}, {"charges": "0/-1", "above_valence_band_eV": 0.75, "below_conduction_band_eV": 1.75}], "formation_energy_with_fermi_level_at_valence_band_top_eV": {"+2": 0.98, "+1": 0.92, "0": 1.05, "-1": 1.8}, "formation_energy_with_fermi_level_in_mid_gap_eV": 0.55, "growth_for_these_energies": {"favours_the_defect": "most", "chemical_potentials_from_elements_at_0_K_eV": {"As": -0.22, "Se": -1.48}, "in_equilibrium_with": ["the phases into which the crystal would decompose, in its place", "solid Zn₃As₂ from the Materials Project", "solid ZnAs₂ from the Materials Project", "solid ZnSe from the Materials Project"]}, "unpaired_electrons": {"+1": 0, "0": 1, "-1": 0}}, "bader_charges": {"method": "Bader's partition of r²SCAN's density in our DFT code, on VASP's structures and spins, in units of e. They are usually much smaller than formal charges.", "by_the_cell's_charge": {"+1": {"guest": -0.42, "atom_that_it_replaces": -0.84, "nearest_neighbours": [{"element": "Zn", "count": 3, "mean_charge": 0.77, "in_the_perfect_crystal": 0.84}, {"element": "Se", "count": 1, "mean_charge": -0.66, "in_the_perfect_crystal": -0.84}]}, "0": {"guest": -0.67, "atom_that_it_replaces": -0.84, "nearest_neighbours": [{"element": "Zn", "count": 4, "mean_charge": 0.76, "in_the_perfect_crystal": 0.84}]}, "−1": {"guest": -0.83, "atom_that_it_replaces": -0.84, "nearest_neighbours": [{"element": "Zn", "count": 4, "mean_charge": 0.74, "in_the_perfect_crystal": 0.84}]}}}, "second_code": {"method": "Our DFT code repeated the stable states in r²SCAN as single points on VASP's structures and spins, with its own PAW files and its own energies of the elements. It then searched each for a lower electronic state, with the spin free and the atoms held. The structures, the band edges, any change in a larger supercell and any hydrogen-like estimate are taken from the first calculation, so those aren't checked.", "levels_above_valence_band": {"(+1/0)": {"VASP_eV": 0.13, "dft_eV": 0.14, "difference_as_percent_of_the_gap": 0.4}, "(0/−1)": {"VASP_eV": 0.75, "dft_eV": 0.73, "difference_as_percent_of_the_gap": -0.5}}, "formation_energy_from_the_elements_in_mid_gap": {"VASP_eV": 1.79, "dft_eV": 1.81, "difference_as_percent": 1.2}, "search_by_charge": {"+1": "It found no state more than 0.05 eV lower.", "0": "It found no state more than 0.05 eV lower.", "−1": "It found no state more than 0.05 eV lower."}}, "g0w0": {"method": "Our DFT code ran G₀W₀ from r²SCAN, without spin–orbit coupling, on the host's own cell, with a k-mesh of 2×2×2, and on the defect's closed shells, with the supercell's 64 sites and one k-point. A closed shell's quasiparticle gives the level with the atoms held, and our own code corrects that for the cell's size, taking its charge as a point. VASP's energy of the relaxation that follows is added where an electron leaves, and subtracted where one arrives. A level that takes several electrons at once is the mean of its steps. These levels weren't converged in the cell's size or checked against measurements, and a d or f level can depend strongly on the functional from which G₀W₀ starts.", "host's_gap_eV": 2.88, "levels": {"(+1/0)": {"r²SCAN's_level_as_percent_of_HSE06's_gap": 5, "G₀W₀'s_level_above_its_valence_band_eV": 0.5, "as_percent_of_its_gap": 17, "steps": [{"from_charge": 1, "to_charge": 0, "G₀W₀'s_level_with_the_atoms_held_eV": 2.9, "r²SCAN's_relaxation_energy_eV": 2.34, "change_in_a_larger_supercell_eV": -0.06}]}, "(0/−1)": {"r²SCAN's_level_as_percent_of_HSE06's_gap": 30, "G₀W₀'s_level_above_its_valence_band_eV": 0.8, "as_percent_of_its_gap": 28, "steps": [{"from_charge": -1, "to_charge": 0, "G₀W₀'s_level_with_the_atoms_held_eV": 0.65, "r²SCAN's_relaxation_energy_eV": 0.17, "change_in_a_larger_supercell_eV": -0.02}]}}}}, "HSE06": {"method": {"name": "HSE06 supercell at one k-point, with the atoms relaxed from where r²SCAN left them after a search in PBEsol, and also from where the other hybrid did, and corrected for its size, with r²SCAN's changes of energy in a larger supercell of 128 atoms", "program": "Our DFT code, after the semilocal runs in VASP 6.6.1, with our own scripts for the search, the relaxations and the size correction", "known_error": "As it's run here, 22 levels of single acceptors were 0.12 eV from measured ones on average, or 29% of their mean depth. It gave no value for 2 more, which may be the harder ones. The tests of the method as it's run here weren't blind: the calculation, and our rules for which values count, were refined after results on those cases had been seen, though nothing was fitted to them."}, "values": {"host_band_gap_eV": 2.5, "stable_charges": [1, 0, -1], "transition_levels": [{"charges": "+1/0", "above_valence_band_eV": 0.36, "below_conduction_band_eV": 2.14}, {"charges": "0/-1", "above_valence_band_eV": 0.67, "below_conduction_band_eV": 1.83}], "capture_of_a_carrier": {"charge_before": 0, "captures": "electron", "zero_phonon_line_eV": 1.83, "relaxation_energy_eV": 0.38, "mean_phonon_energy_meV": 24, "huang_rhys_factor": 15.6, "classical_barrier_to_nonradiative_capture_eV": 1.37, "emission_peak_if_radiative_eV": 1.45, "emission_width_at_300_K_eV": 0.34}}}, "DD-RSH-CAM": {"method": {"name": "DD-RSH-CAM supercell at one k-point, with the atoms relaxed from where r²SCAN left them after a search in PBEsol, and corrected for its size, with r²SCAN's changes of energy in a larger supercell of 128 atoms", "program": "Our DFT code, after the semilocal runs in VASP 6.6.1, with our own scripts for the search, the relaxations and the size correction", "known_error": "As it's run here, 20 levels of single acceptors were 0.53 eV from measured ones on average, or 122% of their mean depth, and mostly too deep. We count that as a miss. It gave no value for 4 more, which may be the harder ones. The tests of the method as it's run here weren't blind: the calculation, and our rules for which values count, were refined after results on those cases had been seen, though nothing was fitted to them."}, "values": {"host_band_gap_eV": 3.2, "stable_charges": [3, 1, 0, -1], "further_charges_may_be_stable": true, "transition_levels": [{"charges": "+3/+1", "above_valence_band_eV": 0.23, "below_conduction_band_eV": 2.97}, {"charges": "+1/0", "above_valence_band_eV": 0.64, "below_conduction_band_eV": 2.56}, {"charges": "0/-1", "above_valence_band_eV": 1.02, "below_conduction_band_eV": 2.18}], "capture_of_a_carrier": {"charge_before": 0, "captures": "electron", "zero_phonon_line_eV": 2.18, "relaxation_energy_eV": 0.46, "mean_phonon_energy_meV": 24, "huang_rhys_factor": 19.0, "classical_barrier_to_nonradiative_capture_eV": 1.6, "emission_peak_if_radiative_eV": 1.72, "emission_width_at_300_K_eV": 0.38}}}}, "formation_energy_from_the_elements_in_mid_gap": {"about": "The guest comes from its element at 0 K, and any atom that it replaces returns to its own, so no compound limits their chemical potentials. The Fermi level is in the middle of HSE06's gap, and each method has its own lowest charge there. The elements have r²SCAN's structures and magnetic orders in each method, but for weak moments and moves worth under 0.05 eV, and any change that r²SCAN found in a larger supercell is added in each. Unless it's noted otherwise, the r²SCAN and rev-vdW-DF2 values are VASP's, shifted by our DFT code's difference from it on single points in r²SCAN. The HSE06 value comes from the same code and supercells as its levels, with no dispersion forces. The rev-vdW-DF2 value comes from single points in VASP on r²SCAN's structures and spins, at each charge within 0.5 eV of the lowest in r²SCAN. HSE06's and rev-vdW-DF2's formation energies haven't been checked against measurements.", "r²SCAN": {"program": "VASP, shifted towards our DFT code", "charge": -1, "energy_eV": 1.81}, "HSE06": {"program": "our DFT code", "charge": -1, "energy_eV": 1.96, "by_charge_with_fermi_level_at_valence_band_top_eV": {"+1": 2.18, "0": 2.54, "−1": 3.2}}, "rev-vdW-DF2": {"program": "VASP, shifted towards our DFT code", "charge": -1, "energy_eV": 1.69}, "agreement": {"on_the_sign": "they agree", "spread_eV": 0.27, "spread_as_percent_of_the_mean_size": 15}}, "explaining_quantities": {"about": "These are for the first supercell, and the charges that came out stable, except those whose energy is only an estimate. Each functional relaxes from the last one's structure, and stops once it's predicted to gain under 8 meV more (16 in r²SCAN, after its first step), so distances may be a few hundredths of an Å off its own minimum, or still the last one's. One k-point can split bonds that should be equal, by as much as 6% for a soft centre in a narrow gap, and so a splitting of that size doesn't show a real distortion. A guest's move off its site may be false too. Orbitals are Kohn–Sham ones at the supercell's one k-point, which misses the band edges, and count from that functional's own valence-band top with no correction for the cell's charge, so they aren't transition levels. The nearest atoms needn't all be bonded.", "host_band_edges_on_r²SCAN's_structure_with_the_mean_potentials_aligned": {"r²SCAN": {"valence_band_top_eV": 0.0, "conduction_band_bottom_eV": 1.95}, "HSE06": {"valence_band_top_eV": -0.34, "conduction_band_bottom_eV": 2.16}}, "host_static_permittivity_in_r²SCAN_principal_values": [9.2, 9.2, 9.2], "r²SCAN": {"moments_and_shares": "within VASP's atomic spheres", "nearest_atoms_of_the_replaced_atom_Å": {"Zn": [2.47, 2.47, 2.47, 2.47]}, "by_charge": {"+1": {"nearest_atoms_Å": {"Zn": [2.39, 2.43, 2.43], "Se": [2.56]}, "guest_off_its_site_Å": 0.71, "largest_move_of_a_host_atom_Å": 0.82, "the_cell's_moment_μB": 0, "highest_filled_orbital": {"eV": -0.02, "percent_on_the_guest": 17}, "lowest_empty_orbital": {"eV": 2.14, "percent_on_the_guest": 35}}, "0": {"nearest_atoms_Å": {"Zn": [2.39, 2.41, 2.41, 2.52]}, "guest_off_its_site_Å": 0.05, "largest_move_of_a_host_atom_Å": 0.1, "the_cell's_moment_μB": 1, "moment_on_the_guest_μB": 0.21, "highest_filled_orbital": {"eV": 0.08, "percent_on_the_guest": 16}, "lowest_empty_orbital": {"eV": 0.36, "percent_on_the_guest": 26}}, "-1": {"no_atom_moved_in_this_functional": true, "nearest_atoms_Å": {"Zn": [2.38, 2.38, 2.38, 2.38]}, "guest_off_its_site_Å": 0.01, "largest_move_of_a_host_atom_Å": 0.1, "the_cell's_moment_μB": 0, "highest_filled_orbital": {"eV": 0.27, "percent_on_the_guest": 22}, "lowest_empty_orbital": {"eV": 2.89, "percent_on_the_guest": 2}}}}, "HSE06": {"moments_and_shares": "Hirshfeld's and Voronoi's, in our DFT code", "nearest_atoms_of_the_replaced_atom_Å": {"Zn": [2.47, 2.47, 2.47, 2.47]}, "by_charge": {"+1": {"nearest_atoms_Å": {"Zn": [2.4, 2.45, 2.45], "Se": [2.52]}, "guest_off_its_site_Å": 0.75, "largest_move_of_a_host_atom_Å": 0.83, "the_cell's_moment_μB": 0, "highest_filled_orbital": {"eV": 0.02, "percent_on_the_guest": 25}, "lowest_empty_orbital": {"eV": 2.9, "percent_on_the_guest": 30}}, "0": {"nearest_atoms_Å": {"Zn": [2.41, 2.43, 2.43, 2.58]}, "guest_off_its_site_Å": 0.08, "largest_move_of_a_host_atom_Å": 0.1, "the_cell's_moment_μB": 1, "moment_on_the_guest_μB": 0.45, "highest_filled_orbital": {"eV": 0.09, "percent_on_the_guest": 20}, "lowest_empty_orbital": {"eV": 0.91, "percent_on_the_guest": 38}}, "-1": {"no_atom_moved_in_this_functional": true, "nearest_atoms_Å": {"Zn": [2.38, 2.38, 2.38, 2.38]}, "guest_off_its_site_Å": 0.01, "largest_move_of_a_host_atom_Å": 0.1, "the_cell's_moment_μB": 0, "highest_filled_orbital": {"eV": 0.3, "percent_on_the_guest": 26}, "lowest_empty_orbital": {"eV": 3.46, "percent_on_the_guest": 1}}}}, "DD-RSH-CAM": {"moments_and_shares": "Hirshfeld's and Voronoi's, in our DFT code", "nearest_atoms_of_the_replaced_atom_Å": {"Zn": [2.47, 2.47, 2.47, 2.47]}, "by_charge": {"+3": {"nearest_atoms_Å": {"Se": [2.43, 2.49], "Zn": [2.57, 2.6]}, "guest_off_its_site_Å": 1.45, "largest_move_of_a_host_atom_Å": 0.71, "the_cell's_moment_μB": 0, "highest_filled_orbital": {"eV": -0.11, "percent_on_the_guest": 35}, "lowest_empty_orbital": {"eV": 2.83, "percent_on_the_guest": 33}}, "+1": {"nearest_atoms_Å": {"Zn": [2.41, 2.46, 2.46], "Se": [2.51]}, "guest_off_its_site_Å": 0.74, "largest_move_of_a_host_atom_Å": 0.84, "the_cell's_moment_μB": 0, "highest_filled_orbital": {"eV": 0.09, "percent_on_the_guest": 30}, "lowest_empty_orbital": {"eV": 3.37, "percent_on_the_guest": 29}}, "0": {"nearest_atoms_Å": {"Zn": [2.43, 2.45, 2.46, 2.61]}, "guest_off_its_site_Å": 0.09, "largest_move_of_a_host_atom_Å": 0.11, "the_cell's_moment_μB": 1, "moment_on_the_guest_μB": 0.5, "highest_filled_orbital": {"eV": 0.16, "percent_on_the_guest": 26}, "lowest_empty_orbital": {"eV": 1.5, "percent_on_the_guest": 42}}, "-1": {"no_atom_moved_in_this_functional": true, "nearest_atoms_Å": {"Zn": [2.38, 2.37, 2.37, 2.38]}, "guest_off_its_site_Å": 0.01, "largest_move_of_a_host_atom_Å": 0.1, "the_cell's_moment_μB": 0, "highest_filled_orbital": {"eV": 0.38, "percent_on_the_guest": 30}, "lowest_empty_orbital": {"eV": 4.16, "percent_on_the_guest": 1}}}}}, "structure": {"host": {"relaxed_in": "r²SCAN", "relaxed_by": "our DFT code", "cell": {"a": 11.404}, "sites": [["Mg", "4a", 0, 0, 0], ["Zn", "4b", 0.5, 0.5, 0.5], ["Zn", "24g", 0.0001, 0.25, 0.25], ["Se", "16e", 0.128, 0.128, 0.128], ["Se", "16e", 0.6251, 0.6251, 0.6251]], "starting_structure": "an ordered model of a disordered alloy, made by putting other elements into a structure from the Materials Project or the Crystallography Open Database and relaxing it with the learned potential PET-OMat"}, "defect_in_r²SCAN": {"supercell_vectors_Å": [[0.0, 11.404, 0.0], [-11.404, 0.0, 0.0], [0.0, 0.0, 11.404]], "the_16_nearest_atoms_from_the_guest_by_charge_Å": {"+1": [["Zn", -2.14, 0.75, 0.76], ["Zn", 1.25, 1.03, -1.82], ["Zn", 1.25, -1.82, 1.03], ["Se", 0.0, 1.81, 1.82], ["Zn", -1.95, -2.18, -2.15], ["Se", 2.84, 2.41, -0.56], ["Se", 2.84, -0.58, 2.43], ["Zn", 1.31, 3.69, 0.83], ["Zn", 1.31, 0.81, 3.71], ["Se", -3.26, 2.4, -0.52], ["Se", -0.17, 2.34, -3.35], ["Se", -3.25, -0.53, 2.41], ["Se", -0.16, -3.35, 2.34], ["Se", 2.54, -0.44, -3.33], ["Se", 2.54, -3.34, -0.43], ["Zn", 4.11, 0.91, 0.94]], "0": [["Zn", 1.36, 1.36, -1.41], ["Zn", -1.5, 1.35, 1.32], ["Zn", 1.35, -1.5, 1.32], ["Zn", -1.47, -1.48, -1.4], ["Se", -0.05, 2.8, 2.81], ["Se", 2.8, -0.05, 2.81], ["Se", 2.83, 2.83, -0.03], ["Se", 0.02, 2.8, -2.91], ["Se", 2.8, 0.02, -2.91], ["Se", -2.87, -0.01, -2.85], ["Se", -0.01, -2.87, -2.85], ["Se", -2.93, 0.02, 2.81], ["Se", 0.02, -2.93, 2.81], ["Se", -2.95, 2.83, 0.01], ["Se", 2.83, -2.95, 0.01], ["Se", -2.9, -2.9, 0.01]], "-1": [["Zn", 1.38, -1.38, 1.36], ["Zn", -1.38, 1.37, 1.36], ["Zn", -1.37, -1.37, -1.38], ["Zn", 1.37, 1.37, -1.38], ["Se", 0.05, -2.89, 2.81], ["Se", -2.85, -2.85, -0.02], ["Se", -2.89, 0.05, 2.81], ["Se", 2.86, -0.01, 2.85], ["Se", -0.01, 2.86, 2.85], ["Se", 2.86, 2.86, -0.01], ["Se", 2.82, 0.05, -2.9], ["Se", 0.04, 2.82, -2.9], ["Se", -2.89, 2.83, 0.03], ["Se", 2.83, -2.89, 0.03], ["Se", 0.0, -2.86, -2.87], ["Se", -2.86, 0.0, -2.87]]}}}, "notes": {"on all the methods": ["Charges from +3 to −1 were calculated, in a supercell of 64 atoms whose images lie 11.4 Å apart. There, at one mean-value k-point, away from Γ, VASP relaxed 94 defect structures with PBEsol, and then, with r²SCAN, the best at each charge that the defect held. A relaxation stops, often at its first step in the second functional, once it is predicted to gain under 4 meV more in the first or 8 meV in the second (16 after its first step), and that gain is counted. One that runs out of steps may have up to 50 meV left. The size correction (after Kumagai and Oba) uses a static permittivity of 9.2. Of the structures in PBEsol, 32 began from random distortions on the reported site, at charges of +2, +1, 0 and −1. Where PBEsol left other forms near the best there, the lowest few were relaxed in r²SCAN too. Last, ten in PBEsol began from the best structure of a nearby charge. That stage found no clearly lower state that is counted. Since the first supercell's size can decide between close structures, one more of them, at a charge of +1, was relaxed in r²SCAN in a larger one too. No clearly lower state came of that. Each of two sites of Se had its own search through the charges. The numbers here are for the site Se2, on which the defect costs least in r²SCAN, to within 0.05 eV, at a charge of 0.", "The levels on the other site are only for information, and are from r²SCAN's energies in the first supercell, counted from HSE06's valence-band top. On Se1 it costs 0.32 eV more in mid-gap, and has (0/−1) at 1.07 eV.", "Only the nearest neighbours are listed, so longer bonds may be left out.", "An element's sites are numbered in the order in which the structure lists them.", "Every value leaves out spin–orbit coupling, which in r²SCAN narrows the host's gap by 0.12 eV (6%).", "The host was relaxed with its symmetry kept. On a coarser k-mesh that both codes took, VASP's gap with the supercell's PAW files differs from our DFT code's in HSE06 by −0.019 eV (−0.7%), and in DD-RSH-CAM by −0.023 eV (−0.7%).", "DD-RSH-CAM's share of exact exchange comes from the electronic permittivity in r²SCAN, and wasn't made self-consistent. Fitted to the screening in the random-phase approximation on r²SCAN's bands, its inverse range is 1.22 Å⁻¹.", "The search can still miss a lower structure. In 91 settled defects of a random sample, twelve further random starting structures at each charge that they held lowered the least energy at some Fermi level by over 0.1 eV in 11, in r²SCAN's first supercell. The median of those falls was 0.4 eV (17% of the gap), and the largest 1.9 eV. Counting unstable charges too, 27 of 424 states fell by over 0.1 eV. This record's values include no such further random structures.", "To scale any error here, 0.1 eV is 4% of this crystal's gap in HSE06. The tests and other runs of ours that the methods' notes cite mostly used earlier builds of the programs."], "on r²SCAN": ["Aligned by the mean electrostatic potential, HSE06's valence-band top lies 0.34 eV below r²SCAN's, and its conduction-band bottom 0.20 eV above r²SCAN's, whose gap is 1.95 eV with the supercell's settings. Unless it is said below, a deep level stays put while those edges move, so its depth changes by that edge's shift.", "With r²SCAN, VASP also relaxed the states that are stable or nearly so in a larger supercell, of 128 atoms whose images lie 16.1 Å apart, and corrected them likewise. That changed their energies by +0.14 eV at +2, +0.10 eV at +1, +0.05 eV at 0 and +0.03 eV at −1. The results include those changes, while the structures and the relaxation that follows a capture are the first cell's. Any other charge takes the change of the nearest one that was repeated. Counting from the valence-band top, the first cell alone gave (+1/0) at 0.18 eV; (0/−1) at 0.77 eV.", "At a charge of −1, it has 4 Zn at 2.38 Å, where Se had 4 Zn at 2.47 Å. At a charge of 0, with one unpaired electron and 32% of the atoms' spin on one As, it has 4 Zn at 2.39 to 2.52 Å, where Se had 4 Zn at 2.47 Å. At a charge of +1, it has 3 Zn at 2.39 to 2.43 Å and 1 Se at 2.56 Å, where Se had 4 Zn at 2.47 Å (of which 1 Zn is now 3.63 Å away), and lies 0.7 Å off the site, and one Se atom has moved 0.8 Å towards the defect's site.", "These energies put the crystal 8 meV per atom above its competing phases of other formulas, which is within the functional's error, so it is taken as level with them, which narrows the chemical potentials' range or fixes them.", "Of that relaxation, 0.08 eV is the correction for the cell's size, mostly for the ions' polarisation beyond it. The motion and its forces are only those within the cell. By the forces that set off that motion, the phonons' mean energy is 25 meV, and so the Huang–Rhys factor is 9.7. That makes the band 0.18 eV wide at half its height in the cold, and 0.27 eV at 300 K. The two states' parabolas cross 2.3 eV up, which is the classical barrier to capture without light. Any error in HSE06's gap passes into these energies. Stiff modes rule the phonons' mean energy, so the Huang–Rhys factor is a lower bound. In our tests of an earlier version of this method in GaN, emission peaks were 0.15 to 0.9 eV too low, or 4 to 26% of its gap.", "These numbers aren't settled, and are only for information. With the Fermi level at the valence-band top, the formation energy came out at 1.78 eV at a charge of +3.", "With the Fermi level less than 0.70 eV below the conduction-band bottom its energy is below zero, so it would form until it had pushed the Fermi level back.", "At a charge of +2, where it isn't stable, the last carriers may be the band's own, which only so small a cell holds near the defect. The level (+1/0) lies inside r²SCAN's own valence band, and would leave the gap if it moved with that edge to HSE06's. HSE06 often makes so wide a gap too narrow, by a few tenths of an eV or, in the widest, by over 2 eV, so levels may lie further from one edge or both than is given, and one just inside the true gap may be missed. The edges' error also passes into the formation energies of charged states, and of those with a shallow or localised carrier.", "The chemical potentials rest on energies at 0 K in r²SCAN, by our DFT code, of the elements, the host and any competing phases, each relaxed within its symmetry and searched for lower magnetic states in small cells. Those phases were picked from lists of known and predicted crystals by earlier calculations and learned potentials' estimates, so one may have been missed. Unmeasured cells that seem to be only the host with a little of the guest weren't counted."], "on HSE06": ["Our DFT code then relaxed the perfect cell and six of the defect's structures in HSE06, on the same lattice. The perfect cell's atoms hardly moved. The valence-band top and the gap of 2.50 eV are HSE06's by our DFT code for the crystal's own cell, whose atoms were relaxed likewise, but on a k-mesh and with its symmetry kept. That hardly changed the gap.", "At each structure's end our DFT code searched for a lower electronic state, with the net spin free. The atoms were held in that search, so it can miss a state that is lower only once they have moved. For the states that count it found none more than 0.03 eV lower.", "At a charge of +3 the defect was also relaxed from the structure and spin that it has in DD-RSH-CAM, which gave the state that counts, whose gain on relaxing is from there.", "With r²SCAN, VASP also relaxed the states that are stable or nearly so in a larger supercell, of 128 atoms whose images lie 16.1 Å apart, and corrected them likewise. That changed their energies by +0.14 eV at +2, +0.10 eV at +1, +0.05 eV at 0 and +0.03 eV at −1. HSE06 wasn't run in that cell, and its energies at those charges are given the same changes. Any other charge takes the change of the nearest one that was repeated.", "As the Fermi level rises through the gap, the defect's charge goes from +1 to 0, then −1. (+1/0) lies 0.36 eV above the valence-band top and 2.14 eV below the conduction-band bottom. (0/−1) lies 0.67 eV above the valence-band top and 1.83 eV below the conduction-band bottom.", "Counting from the valence-band top, the study from r²SCAN's energies, in the same gap, has (+1/0) at 0.13 eV; (0/−1) at 0.75 eV.", "At a charge of −1, it has 4 Zn at 2.38 Å, where Se had 4 Zn at 2.47 Å. At a charge of 0, with one unpaired electron and 44% of the atoms' spin on one As, it has 4 Zn at 2.41 to 2.58 Å, where Se had 4 Zn at 2.47 Å. At a charge of +1, it has 3 Zn at 2.40 to 2.45 Å and 1 Se at 2.52 Å, where Se had 4 Zn at 2.47 Å (of which 1 Zn is now 3.66 Å away), and lies 0.7 Å off the site, and one Se atom has moved 0.8 Å towards the defect's site.", "At a charge of +3 it can rearrange, but the best such structure that was found misses being stable by 0.16 eV where it comes nearest: it has 2 Se at 2.45 to 2.51 Å and 2 Zn at 2.54 to 2.58 Å, where Se had 4 Zn at 2.47 Å (of which 2 Zn are now 3.27 to 4.43 Å away), and lies 1.4 Å off the site, and one Se atom has moved 0.7 Å towards the defect's site.", "The defect's own relaxation in HSE06 gained 0.02 eV at +3, 0.06 eV at +2, 0.02 eV at +1, 0.03 eV at 0 and 0.00 eV at −1.", "At a charge of 0 the defect can capture an electron from the conduction-band bottom, which frees 1.83 eV. The atoms then move, by 2.5 amu^½ Å in mass-weighted distance, and give 0.38 eV to phonons, so the emission peaks at 1.45 eV. Of that relaxation, 0.08 eV is the correction for the cell's size, mostly for the ions' polarisation beyond it. The motion and its forces are only those within the cell. By the forces that set off that motion, the phonons' mean energy is 24 meV, and so the Huang–Rhys factor is 16. That makes the band 0.23 eV wide at half its height in the cold, and 0.34 eV at 300 K. The two states' parabolas cross 1.4 eV up, which is the classical barrier to capture without light. Any error in HSE06's gap passes into these energies. Stiff modes rule the phonons' mean energy, so the Huang–Rhys factor is a lower bound. This hybrid's light, as it's calculated here, wasn't checked against measurement.", "HSE06 often makes so wide a gap too narrow, by a few tenths of an eV or, in the widest, by over 2 eV, so levels may lie further from one edge or both than is given, and one just inside the true gap may be missed."], "on DD-RSH-CAM": ["Our DFT code then relaxed the perfect cell and six of the defect's structures in DD-RSH-CAM, on the same lattice. The perfect cell's atoms moved by up to 0.01 Å, which gained 0.02 eV, and the defect's structures were given the same moves beforehand. The valence-band top and the gap of 3.20 eV are DD-RSH-CAM's by our DFT code for the crystal's own cell, whose atoms were relaxed likewise, but on a k-mesh and with its symmetry kept. That hardly changed the gap. DD-RSH-CAM's share of exact exchange falls from 100% at short range to 16% at long range, which is the inverse of the crystal's electronic permittivity, and is half way between at 0.4 Å.", "The study in r²SCAN doesn't give +3 as a stable charge. In the hybrid, our test of the orbitals doesn't show the last carriers there to be the band's own. They may still lie largely on the host's atoms, so that charge is less sure.", "At each structure's end our DFT code searched for a lower electronic state, with the net spin free. The atoms were held in that search, so it can miss a state that is lower only once they have moved. For the states that count it found none more than 0.03 eV lower.", "With r²SCAN, VASP also relaxed the states that are stable or nearly so in a larger supercell, of 128 atoms whose images lie 16.1 Å apart, and corrected them likewise. That changed their energies by +0.14 eV at +2, +0.10 eV at +1, +0.05 eV at 0 and +0.03 eV at −1. DD-RSH-CAM wasn't run in that cell, and its energies at those charges are given the same changes. Any other charge takes the change of the nearest one that was repeated.", "As the Fermi level rises through the gap, the defect's charge goes from +3 to +1, then 0, then −1. (+3/+1) lies 0.23 eV above the valence-band top and 2.97 eV below the conduction-band bottom. It takes more than one electron at once, but there the charge +2 lies 0.02 eV higher, so near that a negative U isn't shown. (+1/0) lies 0.64 eV above the valence-band top and 2.56 eV below the conduction-band bottom. (0/−1) lies 1.02 eV above the valence-band top and 2.18 eV below the conduction-band bottom.", "Counting from the valence-band top, the study from r²SCAN's energies, in HSE06's gap of 2.5 eV, has (+1/0) at 0.13 eV; (0/−1) at 0.75 eV.", "At a charge of −1, it has 4 Zn at 2.38 Å, where Se had 4 Zn at 2.47 Å. At a charge of 0, with one unpaired electron and 50% of the atoms' spin on one As, it has 4 Zn at 2.43 to 2.61 Å, where Se had 4 Zn at 2.47 Å. At a charge of +1, it has 3 Zn at 2.41 to 2.46 Å and 1 Se at 2.51 Å, where Se had 4 Zn at 2.47 Å (of which 1 Zn is now 3.58 Å away), and lies 0.7 Å off the site, and one Se atom has moved 0.8 Å towards the defect's site. At a charge of +3, it has 2 Se at 2.43 to 2.49 Å and 2 Zn at 2.57 to 2.60 Å, where Se had 4 Zn at 2.47 Å (of which 2 Zn are now 3.25 to 4.42 Å away), and lies 1.5 Å off the site, and one Se atom has moved 0.7 Å towards the defect's site.", "The defect's own relaxation in DD-RSH-CAM gained 1.03 eV at +3, 0.09 eV at +2, 0.04 eV at +1, 0.05 eV at 0 and 0.00 eV at −1.", "At a charge of 0 the defect can capture an electron from the conduction-band bottom, which frees 2.18 eV. The atoms then move, by 2.9 amu^½ Å in mass-weighted distance, and give 0.46 eV to phonons, so the emission peaks at 1.72 eV. Of that relaxation, 0.09 eV is the correction for the cell's size, mostly for the ions' polarisation beyond it. The motion and its forces are only those within the cell. By the forces that set off that motion, the phonons' mean energy is 24 meV, and so the Huang–Rhys factor is 19. That makes the band 0.25 eV wide at half its height in the cold, and 0.38 eV at 300 K. The two states' parabolas cross 1.6 eV up, which is the classical barrier to capture without light. Any error in DD-RSH-CAM's gap passes into these energies. Stiff modes rule the phonons' mean energy, so the Huang–Rhys factor is a lower bound. This hybrid's light, as it's calculated here, wasn't checked against measurement.", "That near the valence-band top, and at so high a charge, (+3/+1) may not lie in the gap at all, given the error of the correction for the cell's size."]}, "run_times": ["HSE06 single point, with a search for lower states, in our DFT code, 2 runs (64 atoms): 108 to 235 s each on 8 vCPUs (AMD EPYC).", "HSE06 relaxation, with a search for lower states, in our DFT code, 7 runs (64 atoms): 91 to 991 s each on 8 vCPUs (AMD EPYC, Intel Xeon).", "HSE06 band edges of the host in our DFT code (16 atoms): 20 s on 16 vCPUs (AMD EPYC).", "HSE06 relaxation of the host's own cell in our DFT code (16 atoms): 105 s on 8 vCPUs (Intel Xeon).", "HSE06 band edges of the host in our DFT code (16 atoms): 64 s on 8 vCPUs (AMD EPYC).", "DD-RSH-CAM single point, with a search for lower states, in our DFT code, 2 runs (64 atoms): 214 to 280 s each on 8 vCPUs (AMD EPYC).", "DD-RSH-CAM relaxation, with a search for lower states, in our DFT code, 8 runs (64 atoms): 210 to 1,884 s each on 8 vCPUs (AMD EPYC, Intel Xeon).", "DD-RSH-CAM band edges of the host in our DFT code (16 atoms): 48 s on 16 vCPUs (AMD EPYC).", "DD-RSH-CAM relaxation of the host's own cell in our DFT code (16 atoms): 224 s on 8 vCPUs (Intel Xeon).", "DD-RSH-CAM band edges of the host in our DFT code (16 atoms): 260 s on 8 vCPUs (Intel Xeon).", "HSE06 single point of a reference in our DFT code, 2 runs (2 to 3 atoms): 17 to 28 s each on 8 vCPUs (AMD EPYC).", "r²SCAN single point, with a search for lower states, in our DFT code, 4 runs (64 atoms): 57 to 256 s each on 8 vCPUs (AMD EPYC, Intel Xeon).", "r²SCAN single point of a reference in our DFT code, 2 runs (2 to 3 atoms): 3 to 5 s each on 8 vCPUs (AMD EPYC).", "G₀W₀ of the host in our DFT code (16 atoms): 23 s on 16 vCPUs (AMD EPYC).", "G₀W₀ of a doped supercell in our DFT code, 2 runs (64 atoms): 93 to 94 s each on 16 vCPUs (AMD EPYC)."]}